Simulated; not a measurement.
{"fragment": "SiH2Cl", "formula": "SiH2Cl", "covered_by": "CH2CHCH2*, 4 in the cell, or 3.4 a nm²", "face": "CoSi(100)", "about": "Part of a network of reactions for the thermal atomic layer deposition of CoSi on itself. The slab was cut from the crystal at rev-vdW-DF2's lattice (a = 4.419 Å), and is 7.5 Å thick, with its lowest 50% of atoms held and Co and Si outermost. In rev-vdW-DF2 it had the lowest surface energy, by only 1 to 3%, of 29 endings of 6 low-index faces that aren't polar, each in its smallest cell, at chemical potentials midway between those of the film's equilibria with its two neighbouring solids. In rev-vdW-DF2's tests of this slab with Cl, CO and an adatom, a finer k-mesh than the energies' moved an energy of adsorption by up to 0.008 eV (0.5%), a wider cell (where the site was the same) by 0.005 eV (0.3%), and more held layers by 0.01 eV (0.7%), where the percentages are of those energies' mean size. The clean slab has no moment in rev-vdW-DF2, but r²SCAN+rVV10 has a magnetic state that is 20 meV an atom lower, which isn't used.", "method": "Plane-wave PAW DFT in our DFT code. rev-vdW-DF2 made the structures and vibrations, from starts that learned potentials proposed, and r²SCAN+rVV10, optB88-vdW and RPBE are single points on those structures. optB88-vdW is close kin to rev-vdW-DF2, so their agreement shows little. RPBE has no dispersion, so it binds large fragments too weakly, to the slab and to each other. A star marks what is adsorbed. Energies are electronic, with no zero-point energy unless they say so. PET-MAD ran with D3 dispersion. The slab is Co48Si48, with its lowest 48 atoms held, in a cell of 1.17 nm² by 25 Å, with a dipole correction. Its k-mesh is 2×2 shifted for structures and 3×3 for energies, which are extrapolated from a Gaussian smearing of 0.2 eV. Each energy had a search for lower electronic states. rev-vdW-DF2's also tested for a magnet, and the other methods have spin only where it found one. In a bond or a structure the slab's atoms are marked (s) and the layer's (l), and z is from the slab's highest atom under the layer alone. Atoms count as bonded within 1.22 times the sum of their covalent radii plus 0.1 Å, and hollows of different stacking aren't told apart. Wavenumbers are with the slab held still, so by the reduced mass the stretch of a bond to one of its atoms is too low, by up to about half where that atom is much the lighter. The layer is held still too, so the stretch of a heavy atom's bond to one of its light atoms can be several times too low. The layer's copies are spectators, and whatever the equation names is added to them. Every structure has that same count, which stay whole on the slab but are arranged anew, and its energy is taken against the layer alone, as its own search arranged it, which needn't be the lowest way. What is added can squeeze the spectators into the rest of a small cell, which can cost more than on a wide face at this coverage. Only a metal atom that is added, bare or in a complex, may bond to spectators, and not if one of its ligands is their like. Any other bond to one counts as another species, and so as another step. Whether such a layer would form, or last at a process's temperature, isn't tested here.", "the_layer_alone_in_rev-vdW-DF2": {"copies_by_their_bonds": {"C to 1 Co (×2); C to 1 Si": 4}}, "known_errors": ["Against 9 binding energies of H, O and small molecules on Ru, Rh and Ir, derived from measurements, the mean absolute error was 0.33 eV (29% of the mean size) in rev-vdW-DF2, 0.49 (43%) in r²SCAN+rVV10, 0.33 (29%) in optB88-vdW and 0.29 (25%) in RPBE. In rev-vdW-DF2, all of them were too strong. RPBE's error is mostly that of NH₃ and two alkanes, which it binds too weakly or not at all. In rev-vdW-DF2, 7 differences between them of over 0.2 eV (0.61 on average) were 25% off, and 100% had the right sign. So rev-vdW-DF2 missed our pass mark (0.2 eV and 25%, with differences under 50% off and 85% right in sign). Trends between faces are barely tested. No measured case had a halogen, a precursor or a large ligand, or was on Mo or a compound.", "That check is of clean faces. Among spectators only two values were checked, water's binding among O on Ru and CO's barrier to burning among O on Rh (with 0.44 of a layer, against the measured 0.5), and the mean absolute error was 0.18 eV (20% of the mean size) in rev-vdW-DF2, 0.33 (37%) in r²SCAN+rVV10, 0.18 (21%) in optB88-vdW and 0.27 (30%) in RPBE. These are too few for a pass.", "A lower arrangement may exist. A fragment that is no step's reactant has seldom had such a start.", "Of 161 random states and tops on covered faces, a search twice as long from another seed found one lower by over 0.1 eV for 29 (18%), by 1.12 eV at most, and only a higher one for 25. It found one for 1 of the 2 that had none.", "In 14 random cases with no spin in the narrower cells, VASP's r²SCAN+rVV10 gave the saddles' heights over their two ends within 0.008 eV of this program's on average (1.0% of their mean size), and 0.04 eV at worst."], "search": "The learned potential PET-MAD relaxed 68 starts, and then 32 changes to the lowest. Some were set aside, as it broke up (6 starts); it bonded to a spectator (2 starts). Another learned potential relaxed the lowest again. DFT relaxed 3 of the proposed structures.", "reaction": "SiH4(g) + HCl(g) → SiH2Cl* + 1.5 H2(g)", "its_energy_eV": {"covered": {"rev-vdW-DF2": -2.01, "r²SCAN+rVV10": -2.36, "optB88-vdW": -1.87, "RPBE": -0.54, "range": "1.82 eV, 107% of their mean size (0.49 eV without RPBE)", "signs": "agree"}, "clean": {"rev-vdW-DF2": -2.28, "r²SCAN+rVV10": -2.54, "optB88-vdW": -2.12, "RPBE": -1.39}}, "rise_from_the_clean_face_eV": {"rev-vdW-DF2": 0.27, "r²SCAN+rVV10": 0.18, "optB88-vdW": 0.25, "RPBE": 0.85, "range": "0.67 eV, 173% of their mean size (0.09 eV without RPBE)", "signs": "agree"}, "in_rev-vdW-DF2": {"bonded": "Si to 2 Co and 1 Si; H to 1 Co; Cl to 1 Co", "bonded_on_the_clean_face": "Si to 2 Co and 2 Si; H to 1 Co; Cl to 1 Co", "bonds_to_the_slab_Å": {"Si1–Co(s)": [2.23, 2.25], "Si1–Si(s)": [2.58], "H3–Co(s)": [1.58], "Cl4–Co(s)": [2.53]}, "own_bonds_Å": {"Si1–H2": 1.5, "Si1–H3": 1.79, "Si1–Cl4": 2.24}, "bader_charge_e": -0.09, "bader_charges_e": {"Si1": 1.6, "H2": -0.63, "H3": -0.38, "Cl4": -0.69}, "work_function_eV": {"the_layer_alone": 4.07, "with_it": 4.27}, "wavenumbers_cm-1": "81 115 147 236 311 369 490 542 802 878 1661 2098", "to_the_nearest_spectators_Å": ["H3–H(l) 2.35", "Si1–H(l) 2.64", "Si1–H(l) 2.93"], "structure_Å": "Si1 0.00 0.00 1.09; H2 0.62 0.82 2.18; H3 -1.69 0.50 1.40; Cl4 0.49 -1.91 2.16; Co(s) 0.61 0.02 -1.05; Si(s) -1.12 -1.75 -0.44; Co(s) -1.80 0.44 -0.18; Co(s) 1.03 -2.47 -0.25; H(l) -3.38 1.83 2.37; H(l) -0.15 2.49 1.97; H(l) 2.78 -0.33 1.95"}, "run_times": ["a search for a fragment's layers with the learned potential PET-MAD (176 atoms): 5,891 s on 16 vCPUs (AMD EPYC).", "anneals by molecular dynamics, and relaxations with a learned potential, and not DFT (128 atoms): 136 s on one shared H100.", "relaxations with a learned potential, and not DFT, 2 runs (128 to 132 atoms): 1 to 2 s each on one shared H100.", "rev-vdW-DF2 relaxation of a slab in our DFT code, 8 runs (128 to 132 atoms): 134 to 301 s each on 16 vCPUs (AMD EPYC, Intel Xeon).", "rev-vdW-DF2 single point on a slab in our DFT code, with a search for lower electronic states, 4 runs (128 to 132 atoms): 40 to 891 s each on 16 vCPUs (AMD EPYC, Intel Xeon).", "a search for a fragment's poses with the learned potential PET-MAD (100 atoms): 215 s on 16 vCPUs (AMD EPYC).", "a search for a fragment's poses among spectators with the learned potential PET-MAD (132 atoms): 566 s on 16 vCPUs (Intel Xeon).", "r²SCAN+rVV10 single point on a slab in our DFT code, with a search for lower electronic states, 2 runs (128 to 132 atoms): 271 to 468 s each on 16 vCPUs (Intel Xeon).", "optB88-vdW single point on a slab in our DFT code, with a search for lower electronic states, 2 runs (128 to 132 atoms): 86 to 144 s each on 16 vCPUs (Intel Xeon).", "RPBE single point on a slab in our DFT code, with a search for lower electronic states, 2 runs (128 to 132 atoms): 55 to 58 s each on 16 vCPUs (AMD EPYC).", "rev-vdW-DF2 force constants of an adsorbate by finite differences in our DFT code (132 atoms): 396 s on 16 vCPUs (AMD EPYC)."]}